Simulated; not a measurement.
{"formula": "RbAgSe3", "space_group": "C2/c", "property": "spin–orbit splittings at the band edges", "method": {"name": "r²SCAN with spin–orbit coupling", "program": "dft", "known_error": "In our tests on 11 semiconductors with no atom heavier than tellurium, r²SCAN's split-off energies were typically 5% under the measured ones (in Carrier and Wei, arXiv:cond-mat/0403409), while its gaps are usually too narrow, and its spin splittings have had only one test against measurement (Sakano et al., arXiv:1205.3005)."}, "notes": ["The bands, and so the gap, were made self-consistent with spin–orbit coupling, with no atom moved.", "The crystal has an inversion, which with time reversal keeps every level twofold, so no band's spins are split.", "Coordinates of k are in the reciprocal axes of the conventional cell.", "The remaining notes are on the crystal's structure and ground state.", "r²SCAN+rVV10 puts Cu's and Ag's filled d levels too high, so such a compound's gap is typically 0.6 to 1.1 eV too narrow, and can close."], "structure": {"cell": {"a": 6.541, "b": 11.874, "c": 7.79, "beta": 105.54}, "sites": [["Rb", "4e", 0, 0.1668, 0.25], ["Ag", "4e", 0, 0.4568, 0.25], ["Se", "4e", 0, 0.8032, 0.25], ["Se", "8f", 0.2414, 0.4237, 0.0554]], "relaxed_in": "r²SCAN+rVV10", "starting_structure": "a calculated one from the Alexandria database"}, "values": {"r²SCAN_gap_without_the_coupling_eV": 0.69, "r²SCAN_gap_with_the_coupling_eV": 0.69, "valence_top_at": "near k = (0.53, 0.01, 0.09)", "conduction_bottom_at": "zone-boundary point k = (0, 1, 0)", "valence_spin_splitting_meV": 0, "valence_spin_splitting_coefficient_α_eV_Å": 0, "conduction_spin_splitting_meV": 0, "conduction_spin_splitting_coefficient_α_eV_Å": 0}, "ground_state": {"method": "r²SCAN+rVV10", "program": "dft", "energy_above_hull_meV_per_atom": 37, "magnetic_order": "none"}, "notes_on_the_results": {"notes": ["Without the coupling, neither edge is a threefold level that lies clear of the other bands, so no split-off energy is given."]}, "run_times": {"this_property": ["r²SCAN single point, 2 runs (10 atoms): 8 s (40 k-points) and 22 s (180 k-points) on 4 vCPUs (AMD EPYC).", "r²SCAN single point with band energies (10 atoms, 80 k-points, bands at 130 k-points): 11 s on 16 vCPUs (AMD EPYC).", "r²SCAN single point with band energies, 2 runs (10 atoms, 80 k-points): 15 s (bands at 30 k-points) and 16 s (bands at 35 k-points) on 4 vCPUs (AMD EPYC).", "r²SCAN+SOC single point with band energies (10 atoms, 60 k-points, with a search for the band edges over many further k-points): 25 s on 16 vCPUs (Intel Xeon).", "Together these used 14 vCPU-minutes."]}}